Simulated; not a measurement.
{"series": "A free film of zinc blende (F-43m) AlN with (110) faces, at its crystal's own lattice, bare", "what_changes": "the thickness", "about": "These values are gathered from the members' own records, and the series may have further members that aren't given here. A pair of members is compared in the methods that have both. The methods disagree on it if two put it in opposite orders, each by more than any stated margin, and it's otherwise too close to tell if one is within that margin. Signs are counted likewise. A percentage is null where the mean size is within the margin. Agreement between methods doesn't show that they're right.", "quantities": [{"quantity": "the mean surface energy of its two faces, in J/m²", "methods_and_checks": ["Single points, in VASP unless another code is named, on r²SCAN+rVV10 structures that the learned potential PET-MAD searched, at 0 K with static nuclei. One-shot HSE06 is HSE06's energy and levels on r²SCAN+rVV10's orbitals, without self-consistency. r²SCAN+rVV10's bare surface energies, as means over Wulff shapes, against 17 measured on oxides, nearly all by calorimetry on powders: 28% off on average (our mark is 25%), and 7 are too large in size; the changes between them are 79% off (mark 50%), and 37 of 49 go the right way. This missed our marks. The measurements disagree too: monoclinic ZrO2 has 3.45 J/m² by its heat of solution (Radha et al., 2009), and 1.93 by that of adsorbing water (Drazin and Castro, 2015). r²SCAN+rVV10's shifts of the outer atoms, against 18 from diffraction on TiO2, Al2O3, MgO and ZnO: 64% off on average (our mark is 40%), and 12 are too large in size; 16 of 18 have the right sign. This missed our marks. A search with twice the effort, from another seed, found a lower form, by over 0.02 J/m², in 0 of 40 bare films that keep their phase. The largest gain was 0.00 J/m², or 0% of their mean surface energy. The records give the forms so found, but a film with no such start may have missed as much."], "members": [{"member": "3 layers", "r²SCAN+rVV10": 2.819, "r²SCAN": 2.64, "PBEsol": 2.544, "LDA": 2.685, "one-shot HSE06": 2.554, "HSE06": 2.548}, {"member": "5 layers", "r²SCAN+rVV10": 2.749, "r²SCAN": 2.555, "PBEsol": 2.466, "LDA": 2.601, "one-shot HSE06": 2.468, "HSE06": 2.461}, {"member": "7 layers", "r²SCAN+rVV10": 2.748, "r²SCAN": 2.549, "PBEsol": 2.461, "LDA": 2.595, "one-shot HSE06": 2.462, "HSE06": 2.455}, {"member": "8 layers", "r²SCAN+rVV10": 2.748, "r²SCAN": 2.549, "PBEsol": 2.46, "LDA": 2.594, "one-shot HSE06": 2.461, "HSE06": 2.454}, {"member": "10 layers", "r²SCAN+rVV10": 2.749, "r²SCAN": 2.548, "PBEsol": 2.459, "LDA": 2.594, "one-shot HSE06": 2.461, "HSE06": 2.454}, {"member": "12 layers", "r²SCAN+rVV10": 2.749, "r²SCAN": 2.548, "PBEsol": 2.459, "LDA": 2.594, "one-shot HSE06": 2.461, "HSE06": 2.454}, {"member": "16 layers", "r²SCAN+rVV10": 2.749, "r²SCAN": 2.547, "PBEsol": 2.458, "LDA": 2.593, "one-shot HSE06": 2.46}], "agreement": {"margin": 0.02, "all methods": {"on_each_member's_sign": {"agree": 7, "disagree": 0}, "on_each_pair's_order": {"agree": 6, "disagree": 0, "too_close_to_tell": 15}}, "r²SCAN against r²SCAN+rVV10": {"on_each_member's_sign": {"agree": 7, "disagree": 0}, "on_each_pair's_order": {"agree": 6, "disagree": 0, "too_close_to_tell": 15}, "mean_difference": -0.196, "mean_absolute_difference_as_percent_of_the_mean_size": 7.1, "mean_absolute_difference_in_changes_between_members_as_percent_of_their_mean_size": 39.5}, "PBEsol against r²SCAN+rVV10": {"on_each_member's_sign": {"agree": 7, "disagree": 0}, "on_each_pair's_order": {"agree": 6, "disagree": 0, "too_close_to_tell": 15}, "mean_difference": -0.286, "mean_absolute_difference_as_percent_of_the_mean_size": 10.4, "mean_absolute_difference_in_changes_between_members_as_percent_of_their_mean_size": 30.2}, "LDA against r²SCAN+rVV10": {"on_each_member's_sign": {"agree": 7, "disagree": 0}, "on_each_pair's_order": {"agree": 6, "disagree": 0, "too_close_to_tell": 15}, "mean_difference": -0.151, "mean_absolute_difference_as_percent_of_the_mean_size": 5.5, "mean_absolute_difference_in_changes_between_members_as_percent_of_their_mean_size": 38.1}, "one-shot HSE06 against r²SCAN+rVV10": {"on_each_member's_sign": {"agree": 7, "disagree": 0}, "on_each_pair's_order": {"agree": 6, "disagree": 0, "too_close_to_tell": 15}, "mean_difference": -0.283, "mean_absolute_difference_as_percent_of_the_mean_size": 10.3, "mean_absolute_difference_in_changes_between_members_as_percent_of_their_mean_size": 40.9}, "HSE06 against r²SCAN+rVV10": {"on_each_member's_sign": {"agree": 6, "disagree": 0}, "on_each_pair's_order": {"agree": 5, "disagree": 0, "too_close_to_tell": 10}, "mean_difference": -0.289, "mean_absolute_difference_as_percent_of_the_mean_size": 10.5, "mean_absolute_difference_in_changes_between_members_as_percent_of_their_mean_size": 39.7}}}, {"quantity": "the film's energy over the compound's usual crystal, in meV per cation", "methods_and_checks": ["Single points, in VASP unless another code is named, on r²SCAN+rVV10 structures that the learned potential PET-MAD searched, at 0 K with static nuclei. One-shot HSE06 is HSE06's energy and levels on r²SCAN+rVV10's orbitals, without self-consistency. r²SCAN+rVV10's bare surface energies, as means over Wulff shapes, against 17 measured on oxides, nearly all by calorimetry on powders: 28% off on average (our mark is 25%), and 7 are too large in size; the changes between them are 79% off (mark 50%), and 37 of 49 go the right way. This missed our marks. The measurements disagree too: monoclinic ZrO2 has 3.45 J/m² by its heat of solution (Radha et al., 2009), and 1.93 by that of adsorbing water (Drazin and Castro, 2015). r²SCAN+rVV10's shifts of the outer atoms, against 18 from diffraction on TiO2, Al2O3, MgO and ZnO: 64% off on average (our mark is 40%), and 12 are too large in size; 16 of 18 have the right sign. This missed our marks. A search with twice the effort, from another seed, found a lower form, by over 0.02 J/m², in 0 of 40 bare films that keep their phase. The largest gain was 0.00 J/m², or 0% of their mean surface energy. The records give the forms so found, but a film with no such start may have missed as much."], "members": [{"member": "3 layers", "r²SCAN+rVV10": 1626.2, "r²SCAN": 1526.2, "PBEsol": 1469.0, "LDA": 1549.0, "one-shot HSE06": 1481.7, "HSE06": 1478.1}, {"member": "5 layers", "r²SCAN+rVV10": 971.3, "r²SCAN": 906.6, "PBEsol": 873.2, "LDA": 919.2, "one-shot HSE06": 880.4, "HSE06": 878.2}, {"member": "7 layers", "r²SCAN+rVV10": 707.0, "r²SCAN": 659.8, "PBEsol": 635.1, "LDA": 668.1, "one-shot HSE06": 642.2, "HSE06": 640.6}, {"member": "8 layers", "r²SCAN+rVV10": 624.7, "r²SCAN": 583.2, "PBEsol": 561.2, "LDA": 590.1, "one-shot HSE06": 568.2, "HSE06": 566.8}, {"member": "10 layers", "r²SCAN+rVV10": 509.4, "r²SCAN": 476.1, "PBEsol": 457.8, "LDA": 481.1, "one-shot HSE06": 464.7, "HSE06": 463.7}, {"member": "12 layers", "r²SCAN+rVV10": 432.5, "r²SCAN": 404.7, "PBEsol": 388.9, "LDA": 408.4, "one-shot HSE06": 395.8, "HSE06": 395.0}, {"member": "16 layers", "r²SCAN+rVV10": 336.3, "r²SCAN": 315.5, "PBEsol": 302.8, "LDA": 317.6, "one-shot HSE06": 309.6}], "agreement": {"margin": 3.0, "all methods": {"on_each_member's_sign": {"agree": 7, "disagree": 0}, "on_each_pair's_order": {"agree": 21, "disagree": 0}}, "r²SCAN against r²SCAN+rVV10": {"on_each_member's_sign": {"agree": 7, "disagree": 0}, "on_each_pair's_order": {"agree": 21, "disagree": 0}, "mean_difference": -47.9, "mean_absolute_difference_as_percent_of_the_mean_size": 6.4, "mean_absolute_difference_in_changes_between_members_as_percent_of_their_mean_size": 6.3}, "PBEsol against r²SCAN+rVV10": {"on_each_member's_sign": {"agree": 7, "disagree": 0}, "on_each_pair's_order": {"agree": 21, "disagree": 0}, "mean_difference": -74.2, "mean_absolute_difference_as_percent_of_the_mean_size": 10.0, "mean_absolute_difference_in_changes_between_members_as_percent_of_their_mean_size": 9.7}, "LDA against r²SCAN+rVV10": {"on_each_member's_sign": {"agree": 7, "disagree": 0}, "on_each_pair's_order": {"agree": 21, "disagree": 0}, "mean_difference": -39.1, "mean_absolute_difference_as_percent_of_the_mean_size": 5.3, "mean_absolute_difference_in_changes_between_members_as_percent_of_their_mean_size": 4.7}, "one-shot HSE06 against r²SCAN+rVV10": {"on_each_member's_sign": {"agree": 7, "disagree": 0}, "on_each_pair's_order": {"agree": 21, "disagree": 0}, "mean_difference": -66.4, "mean_absolute_difference_as_percent_of_the_mean_size": 8.9, "mean_absolute_difference_in_changes_between_members_as_percent_of_their_mean_size": 9.4}, "HSE06 against r²SCAN+rVV10": {"on_each_member's_sign": {"agree": 6, "disagree": 0}, "on_each_pair's_order": {"agree": 15, "disagree": 0}, "mean_difference": -74.8, "mean_absolute_difference_as_percent_of_the_mean_size": 9.2, "mean_absolute_difference_in_changes_between_members_as_percent_of_their_mean_size": 9.5}}}, {"quantity": "the film's gap, in eV", "methods_and_checks": ["Single points, in VASP unless another code is named, on r²SCAN+rVV10 structures that the learned potential PET-MAD searched, at 0 K with static nuclei. One-shot HSE06 is HSE06's energy and levels on r²SCAN+rVV10's orbitals, without self-consistency. The crystals' ionisation energies in HSE06, one-shot or self-consistent, against 9 from photoemission on oxides and GaN: 7% off on average (our mark is 10%), and 3 are too large in size; the changes between them are 71% off (mark 50%), and 24 of 27 go the right way. This missed our marks. A search with twice the effort, from another seed, found a lower form, by over 0.02 J/m², in 0 of 40 bare films that keep their phase. The largest gain was 0.00 J/m², or 0% of their mean surface energy. The records give the forms so found, but a film with no such start may have missed as much. One-shot gaps are wider than self-consistent ones by 10% in TiO2, 32% in CeO2, and within 5% of them in our other compounds that had both."], "members": [{"member": "3 layers", "r²SCAN+rVV10": 2.03, "one-shot HSE06": 2.78, "HSE06": 2.79}, {"member": "5 layers", "r²SCAN+rVV10": 2.79, "one-shot HSE06": 3.54, "HSE06": 3.56}, {"member": "7 layers", "r²SCAN+rVV10": 3.06, "one-shot HSE06": 3.82, "HSE06": 3.83}, {"member": "8 layers", "r²SCAN+rVV10": 3.2, "one-shot HSE06": 3.97, "HSE06": 3.98}, {"member": "10 layers", "r²SCAN+rVV10": 3.25, "one-shot HSE06": 4.02, "HSE06": 4.03}, {"member": "12 layers", "r²SCAN+rVV10": 3.27, "one-shot HSE06": 4.03, "HSE06": 4.05}, {"member": "16 layers", "r²SCAN+rVV10": 3.28, "one-shot HSE06": 4.0}], "agreement": {"margin": 0.05, "all methods": {"on_each_member's_sign": {"agree": 7, "disagree": 0}, "on_each_pair's_order": {"agree": 16, "disagree": 0, "too_close_to_tell": 5}}, "one-shot HSE06 against r²SCAN+rVV10": {"on_each_member's_sign": {"agree": 7, "disagree": 0}, "on_each_pair's_order": {"agree": 16, "disagree": 0, "too_close_to_tell": 5}, "mean_difference": 0.754, "mean_absolute_difference_as_percent_of_the_mean_size": 25.3, "mean_absolute_difference_in_changes_between_members_as_percent_of_their_mean_size": 4.1}, "HSE06 against r²SCAN+rVV10": {"on_each_member's_sign": {"agree": 6, "disagree": 0}, "on_each_pair's_order": {"agree": 13, "disagree": 0, "too_close_to_tell": 2}, "mean_difference": 0.773, "mean_absolute_difference_as_percent_of_the_mean_size": 26.4, "mean_absolute_difference_in_changes_between_members_as_percent_of_their_mean_size": 1.8}}}, {"quantity": "the crystal's ionisation energy through the film's faces, as their mean, in eV", "methods_and_checks": ["Single points, in VASP unless another code is named, on r²SCAN+rVV10 structures that the learned potential PET-MAD searched, at 0 K with static nuclei. One-shot HSE06 is HSE06's energy and levels on r²SCAN+rVV10's orbitals, without self-consistency. The crystals' ionisation energies in HSE06, one-shot or self-consistent, against 9 from photoemission on oxides and GaN: 7% off on average (our mark is 10%), and 3 are too large in size; the changes between them are 71% off (mark 50%), and 24 of 27 go the right way. This missed our marks. A search with twice the effort, from another seed, found a lower form, by over 0.02 J/m², in 0 of 40 bare films that keep their phase. The largest gain was 0.00 J/m², or 0% of their mean surface energy. The records give the forms so found, but a film with no such start may have missed as much. One-shot gaps are wider than self-consistent ones by 10% in TiO2, 32% in CeO2, and within 5% of them in our other compounds that had both."], "members": [{"member": "3 layers", "r²SCAN+rVV10": 6.29, "one-shot HSE06": 6.86, "HSE06": 6.73}, {"member": "5 layers", "r²SCAN+rVV10": 6.59, "one-shot HSE06": 7.16, "HSE06": 7.04}, {"member": "7 layers", "r²SCAN+rVV10": 6.48, "one-shot HSE06": 7.05, "HSE06": 6.93}, {"member": "8 layers", "r²SCAN+rVV10": 6.47, "one-shot HSE06": 7.04, "HSE06": 6.92}, {"member": "10 layers", "r²SCAN+rVV10": 6.43, "one-shot HSE06": 7.0, "HSE06": 6.88}, {"member": "12 layers", "r²SCAN+rVV10": 6.44, "one-shot HSE06": 7.01, "HSE06": 6.89}, {"member": "16 layers", "r²SCAN+rVV10": 6.44, "one-shot HSE06": 7.01}], "agreement": {"margin": 0.05, "all methods": {"on_each_member's_sign": {"agree": 7, "disagree": 0}, "on_each_pair's_order": {"agree": 11, "disagree": 0, "too_close_to_tell": 10}}, "one-shot HSE06 against r²SCAN+rVV10": {"on_each_member's_sign": {"agree": 7, "disagree": 0}, "on_each_pair's_order": {"agree": 11, "disagree": 0, "too_close_to_tell": 10}, "mean_difference": 0.57, "mean_absolute_difference_as_percent_of_the_mean_size": 8.8, "mean_absolute_difference_in_changes_between_members_as_percent_of_their_mean_size": 0.0}, "HSE06 against r²SCAN+rVV10": {"on_each_member's_sign": {"agree": 6, "disagree": 0}, "on_each_pair's_order": {"agree": 9, "disagree": 0, "too_close_to_tell": 6}, "mean_difference": 0.448, "mean_absolute_difference_as_percent_of_the_mean_size": 7.0, "mean_absolute_difference_in_changes_between_members_as_percent_of_their_mean_size": 3.0}}}, {"quantity": "the mean surface stress, in N/m", "methods_and_checks": ["Single points, in VASP unless another code is named, on r²SCAN+rVV10 structures that the learned potential PET-MAD searched, at 0 K with static nuclei. One-shot HSE06 is HSE06's energy and levels on r²SCAN+rVV10's orbitals, without self-consistency. It hasn't been checked against measurements. A search with twice the effort, from another seed, found a lower form, by over 0.02 J/m², in 0 of 40 bare films that keep their phase. The largest gain was 0.00 J/m², or 0% of their mean surface energy. The records give the forms so found, but a film with no such start may have missed as much."], "members": [{"member": "3 layers", "r²SCAN+rVV10": -0.32}, {"member": "5 layers", "r²SCAN+rVV10": -0.87}, {"member": "7 layers", "r²SCAN+rVV10": -0.9}, {"member": "8 layers", "r²SCAN+rVV10": -0.91}, {"member": "10 layers", "r²SCAN+rVV10": -0.9}, {"member": "12 layers", "r²SCAN+rVV10": -0.91}, {"member": "16 layers", "r²SCAN+rVV10": -0.86}]}]}